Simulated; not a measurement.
{"formula": "C21H30AuF6Sb", "space_group": "R3", "property": "spin–orbit splittings at the band edges", "method": {"name": "r²SCAN with spin–orbit coupling", "program": "dft", "known_error": "In our tests on 11 semiconductors with no atom heavier than tellurium, r²SCAN's split-off energies were typically 5% under the measured ones (in Carrier and Wei, arXiv:cond-mat/0403409), while its gaps are usually too narrow, and its spin splittings have had only one test against measurement (Sakano et al., arXiv:1205.3005)."}, "notes": ["The bands, and so the gap, were made self-consistent with spin–orbit coupling, with no atom moved.", "Coordinates of k are in the reciprocal axes of the conventional cell.", "The remaining notes are on the crystal's structure and ground state.", "In a crystal of molecules, the gap in r²SCAN+rVV10 was typically 35 to 45% narrower than by G₀W₀ in our tests."], "values": {"r²SCAN_gap_without_the_coupling_eV": 3.92, "r²SCAN_gap_with_the_coupling_eV": 3.88, "valence_top_at": "near k = (0, 0, 0.25)", "conduction_bottom_at": "Γ", "valence_spin_splitting_meV": 30, "valence_spin_splitting_coefficient_α_eV_Å": 0.14, "conduction_spin_splitting_meV": 0, "conduction_spin_splitting_coefficient_α_eV_Å": "under 0.05"}, "structure": {"cell": {"a": 11.195, "c": 13.981}, "sites": [["Au", "3a", 0, 0, 0.0028], ["C", "9b", -0.0014, 0.2483, 0.5828], ["C", "9b", 0.0793, 0.4072, 0.5676], ["C", "9b", 0.0996, 0.8855, 0.602], ["C", "9b", 0.1088, 0.7509, 0.5955], ["C", "9b", 0.1349, 0.4618, 0.6664], ["C", "9b", 0.1922, 0.7589, 0.6827], ["C", "9b", 0.2075, 0.4234, 0.5152], ["Sb", "3a", 0, 0, 0.2925], ["H", "9b", 0.01, 0.6866, 0.9201], ["H", "9b", 0.0199, 0.4481, 0.5334], ["H", "9b", 0.0302, 0.8836, 0.5465], ["H", "9b", 0.0648, 0.2616, 0.0552], ["H", "9b", 0.0596, 0.8952, 0.6711], ["H", "9b", 0.1146, 0.3722, 0.3075], ["H", "9b", 0.1356, 0.4107, 0.1847], ["H", "9b", 0.1362, 0.0884, 0.8338], ["H", "9b", 0.1466, 0.7246, 0.7529], ["H", "9b", 0.1811, 0.3633, 0.4492], ["F", "9b", 0.0625, 0.9049, 0.2132], ["F", "9b", 0.1593, 0.066, 0.3701]], "relaxed_in": "r²SCAN+rVV10", "starting_structure": "a measured one from the Crystallography Open Database"}, "ground_state": {"method": "r²SCAN+rVV10", "program": "dft", "energy_above_hull_meV_per_atom": 124, "magnetic_order": "none"}, "notes_on_the_results": {"notes": ["Without the coupling, neither edge is a threefold level that lies clear of the other bands, so no split-off energy is given.", "Spins at the valence edge: the band's two branches lie 30 meV apart. The edge lies 0.112 Å⁻¹ from Γ, where time reversal makes them meet, and 9.4 meV higher than the band there. Near Γ they part by 2αk, with a linear coefficient α of 0.14 eV Å along [0 0 1] and next to nothing across it. The spins keep mostly to one axis, along [0 0 1]. Their component along it makes up 100% of their squared length, with each direction of k weighted by its splitting squared. Rashba's pattern makes up 0% of the spins' squared length, with the same weights.", "Spins at the conduction edge: the band's two branches lie within 1 meV of each other. Near Γ they have no splitting that is linear in k, or one with a coefficient under 0.05 eV Å."]}, "run_times": {"this_property": ["r²SCAN single point, 2 runs (59 atoms): 4 s (3×3×3 k-mesh) and 7 s (81 k-points) on 16 vCPUs (AMD EPYC).", "r²SCAN single point with band energies, 3 runs (59 atoms, 3×3×3 k-mesh): from 12 s (bands at 4 k-points) to 33 s (bands at 19 k-points) on 16 vCPUs, summing to 60 s.", "r²SCAN+SOC single point with band energies (59 atoms, 3×3×3 k-mesh, with a search for the band edges over many further k-points): 51 s on 16 vCPUs (AMD EPYC).", "Together these used 33 vCPU-minutes."]}}